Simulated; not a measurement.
{"formula": "CsNb4Br11", "space_group": "Pmma", "property": "Bader charges", "method": {"name": "r²SCAN+rVV10, with Bader's analysis of the density", "program": "our DFT code", "known_error": "In our tests on over 100 crystals, our DFT code's and VASP's mean charges of an element differed by 0.01 e in the median, and by about 0.3 e at most, in perchlorates, where our DFT code's match a calculation with all the electrons."}, "notes": ["Sites are numbered by element in the order of the structure's list, and are given only where an element's atoms differ by 0.05 e or more.", "A Bader charge is not an oxidation state: in a salt it's usually smaller, and in an alloy it also counts how the atoms share the space.", "Our own script averages the atoms' charges, and gives any maximum of the density on a bond between two like atoms of a non-metal or metalloid to those atoms."], "caution": "The crystal's structure or ground state is in some doubt; see the notes after the results.", "values": {"mean_charges_e": {"Cs": 0.86, "Nb": 1.37, "Br": -0.58}, "charges_of_unlike_sites_e": {"Nb1": 1.31, "Nb2": 1.43, "Br1": -0.64, "Br2": -0.63, "Br3": -0.52, "Br4": -0.61, "Br5": -0.55}, "mean_basin_volumes_Å3": {"Cs": 37.3, "Nb": 14.5, "Br": 30.8}}, "structure": {"cell": {"a": 16.961, "b": 7.289, "c": 7.014}, "sites": [["Cs", "2e", 0.25, 0, 0.4954], ["Nb", "4g", 0, 0.2934, 0], ["Nb", "4j", 0.1388, 0.5, 0.8787], ["Br", "2f", 0.25, 0.5, 0.584], ["Br", "4i", 0.0849, 0, 0.1379], ["Br", "4j", 0.0873, 0.5, 0.2224], ["Br", "4k", 0.25, 0.2623, 0.0137], ["Br", "8l", 0.0778, 0.245, 0.6777]], "relaxed_in": "r²SCAN+rVV10", "starting_structure": "a measured one from the Crystallography Open Database"}, "ground_state": {"method": "r²SCAN+rVV10", "program": "our DFT code", "energy_above_hull_meV_per_atom": 0, "magnetic_order": "none"}, "notes_on_the_results": {"notes": ["The remaining notes are on the crystal's structure and ground state.", "In r²SCAN+rVV10, a gap as narrow as this crystal's is often half the real one, or less."]}, "run_times": {"this_property": ["Our DFT code, r²SCAN+rVV10 single point with Bader charges (32 atoms, 60 k-points): 37 s on 16 vCPUs (AMD EPYC)."]}}